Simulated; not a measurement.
{"formula": "SrY2O4", "space_group": "Cmcm", "property": "point defect", "of": {"defect": "La on Sr's site"}, "method": {"name": "HSE06 supercell at one k-point, with the atoms held where r²SCAN left them after a search in PBEsol, and corrected for its size", "program": "VASP 6.6.1, with our DFT code for the band gap and the permittivities, and pydefect 0.10.1 for the correction"}, "notes": ["Charges from +1 to −1 were calculated, in a supercell of 70 atoms whose images lie 10.1 Å apart. There, at one mean-value k-point, away from Γ, VASP relaxed ten defect structures with PBEsol, and then, with r²SCAN, the best at each charge that the defect held. A relaxation stops, often at its first step in the second functional, once it is predicted to gain under 4 meV more in the first or 8 meV in the second, and that gain is counted. One that runs out of steps may have up to 50 meV left. The size correction (after Kumagai and Oba) uses a static permittivity of 16.2 to 19.2 by axis.", "Only the nearest neighbours are listed, so longer bonds may be left out.", "The remaining notes are on the crystal's structure and ground state.", "The gap in r²SCAN is typically 20 to 30% too narrow, by our tests."], "caution": "Some of these results are doubtful; see the notes after them.", "values": {"host_band_gap_eV": 4.7, "stable_charges": [1, 0], "transition_levels": [{"charges": "+1/0", "above_valence_band_eV": 4.67, "below_conduction_band_eV": 0.03, "kind": "shallow donor"}]}, "structure": {"cell": {"a": 3.363, "b": 11.15, "c": 11.096}, "sites": [["Sr", "4c", 0, 0.1128, 0.25], ["Y", "8f", 0, 0.3669, 0.0727], ["O", "4a", 0, 0, 0], ["O", "4c", 0, 0.4545, 0.25], ["O", "8f", 0, 0.2645, 0.6087]], "relaxed_in": "r²SCAN", "starting_structure": "a calculated one from the Alexandria database"}, "ground_state": {"method": "r²SCAN", "program": "our DFT code", "energy_above_hull_meV_per_atom": 32, "magnetic_order": "none"}, "notes_on_the_results": {"notes": ["VASP then ran HSE06 on two of the defect's structures and on the perfect cell, with the atoms held. Those are the states that were stable in r²SCAN or might become so, with any other spin that lay lowest in PBEsol but that neither of the two could hold, and the hybrid hasn't tested any other charge. The valence-band top is the perfect cell's highest level, moved by r²SCAN's step from its k-point to the true top, and the gap of 4.7 eV is HSE06's by our DFT code.", "As the Fermi level rises through the gap, the defect's charge goes from +1 to 0. (+1/0) is shallow: no deeper state of its electron was found, and a hydrogen-like model with a calculated band mass of 0.72 free-electron masses binds it by roughly 0.03 eV. No negative state was found to be stable in the gap.", "Counting from the valence-band top, the study from r²SCAN's energies, in the same gap, has (+1/0) shallow, about 0.03 eV from the conduction-band bottom by a hydrogen-like model.", "At a charge of +1, it has 6 O at 2.34 to 2.60 Å, where Sr had 6 O at 2.44 to 2.68 Å.", "In HSE06 some of the charge is in a band at a charge of 0, so that state is left out.", "Where La has a partly filled d or f shell, its levels are less sure, since its structures and spins come from semilocal functionals, and a hybrid too can misplace such a shell. At a charge of −1 the extra electrons spread widely from each of the search's usual starting structures that settled in PBEsol, whose conduction band lies too low. So four distorted starting structures were relaxed again at a k-point where that band lies 0.72 eV higher. None gave a settled structure with those electrons localised in the gap. A DX centre isn't ruled out.", "These further numbers aren't settled. A state at a charge of 0 isn't counted, since some of the charge is in a band. If it is counted, then by HSE06's own states, at +1 and 0, (+1/0) lies 0.06 eV inside the conduction band. The energy of so spread an electron depends on the cell. At its one k-point, the perfect crystal's lowest empty level lies 0.36 eV above the conduction-band bottom, and the electron gains up to 0.13 eV by exchange with itself.", "A shallow level's depth isn't the hybrid's own, since the model takes its mass and permittivity from the study in r²SCAN. HSE06 often makes so wide a gap too narrow, by a few tenths of an eV or, in the widest, by over 2 eV, so levels may lie further from one edge or both than is given, and one just inside the true gap may be missed.", "The remaining notes are on the crystal's structure and ground state.", "The crystal lies 32 meV per atom above another structure of this formula, a measured one (COD 2002282) in space group Pnma."], "on_the_method": {"known_error": "Twenty donors' levels were 0.13 eV from measured ones on average, but the eight deeper than 0.1 eV were 0.3 off and the worst 1.2."}}, "run_times": {"this_property": ["Our DFT code, r²SCAN single point (14 atoms, 48 k-points): 9 s on 4 vCPUs (AMD EPYC).", "Our DFT code, HSE06 single point with band energies (14 atoms, 24 k-points, bands at 1 k-point): 30 s on 16 vCPUs (AMD EPYC).", "Our DFT code, r²SCAN single point with band energies (14 atoms, 96 k-points, bands at 4 k-points): 13 s on 4 vCPUs (AMD EPYC).", "Our DFT code, r²SCAN DFPT Γ-point phonons, permittivity and Born charges with their ground state (14 atoms, 48 k-points, further k-points of its own for the field's response): 28 s on 16 vCPUs (AMD EPYC).", "pydefect, finite-size charge corrections, 12 runs: 2 to 3 s each on 4 vCPUs, summing to 29 s.", "Its runs, timed or not, include those on the perfect crystal, and the semilocal search for the defect's structures."]}}